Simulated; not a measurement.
{"formula": "NiMnSc2O6", "space_group": "P2_1/c", "property": "effective masses", "method": {"name": "r²SCAN+U without spin–orbit coupling or phonons, as the bare bands' conductivity masses, averaged over each edge's carriers at 300 K", "program": "The DFT code and BoltzTraP2 26.3.1", "known_error": "We have no test on magnets or on bands as narrow as its electrons', whose masses depend strongly on the functional and the U, and whose real carriers often hop as small polarons."}, "notes": ["A carrier's mass is the harmonic mean over directions.", "The distance to the next band is the least at one k-point, among the states within 0.1 eV of the edge.", "A density-of-states mass is that of one band with both spins which would hold as many carriers.", "The moments are held in their order, which a real crystal may have lost at 300 K. Another order, even of nearly the same energy, can halve or double a heavy mass.", "These masses can depend strongly on the U, and with the same U two codes differed by a quarter in one of our tests. Real carriers in such a crystal may hop as small polarons, which are left out.", "Coordinates of k are in the reciprocal axes of the conventional cell.", "The remaining notes are on the crystal's structure and ground state.", "In our tests on oxides, the gap in r²SCAN with a U missed measured ones by 0.5 eV on average, and was about as often too wide as too narrow.", "r²SCAN+U can choose the wrong magnetic order, or give one to a crystal that really has none."], "caution": "Some of these results are doubtful; see the notes after them.", "structure": {"cell": {"a": 4.997, "b": 5.346, "c": 8.85, "beta": 123.5}, "sites": [["Ni", "2a", 0, 0, 0], ["Mn", "2d", 0.5, 0, 0.5], ["Sc", "4e", 0.2183, 0.0748, 0.7457], ["O", "4e", 0.1305, 0.1825, 0.436], ["O", "4e", 0.2485, 0.7024, 0.424], ["O", "4e", 0.3997, 0.0597, 0.2608]], "relaxed_in": "r²SCAN+U (U = 2.4 eV on Ni and 1.7 eV on Mn)", "starting_structure": "a calculated one from the Materials Project"}, "values": {"electron_mass_mₑ": 3.3, "electron_masses_by_direction_mₑ": {"along b": 1.8, "at 20° from the normal to the bc plane": 4.2, "at 20° from c": 10}, "electron_density_of_states_mass_mₑ": 5.0, "effective_density_of_conduction_states_at_300_K_per_cm3": 2.8e+20, "conduction_bottom_at": "zone-boundary point k = (0.5, 0.5, −0.5)", "distance_to_the_next_conduction_band_of_its_spin_eV": 0.0, "distance_to_the_conduction_bottom_of_the_other_spin_eV": 0.65, "hole_mass_mₑ": 2.1, "hole_masses_by_direction_mₑ": {"at 2° from a": 1.3, "along b": 1.6, "at 2° from the normal to the ab plane": 41}, "hole_density_of_states_mass_mₑ": 2.4, "effective_density_of_valence_states_at_300_K_per_cm3": 9.6e+19, "valence_top_at": "zone-boundary point k = (0.5, 0, 0)", "distance_to_the_next_valence_band_of_its_spin_eV": 0.0, "distance_to_the_valence_top_of_the_other_spin_eV": 0.51}, "ground_state": {"method": "r²SCAN+U", "program": "dft", "energy_above_hull_meV_per_atom": 22, "magnetic_order": "ferromagnetic"}, "notes_on_the_results": {"notes": ["Two bands of one spin meet at the conduction bottom."]}, "run_times": {"this_property": ["r²SCAN+U single point with band energies, 6 runs (20 atoms, 192 k-points, spin-polarised): from 19 s (bands at 1 k-point) to 1.7 min (bands at 320 k-points) on 16 vCPUs, summing to 6.4 min.", "BoltzTraP2, band interpolation and Boltzmann transport (20 atoms, 8 bands, 594 irreducible k-points): 9 s on 4 vCPUs (Intel Xeon).", "Together these used 1.7 vCPU-hours."]}}